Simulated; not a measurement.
{"title": "Selective deposition: a molecule's loss from a full layer of SiMe₂(NMe₂)₂ [bis(dimethylamino)dimethylsilane] on bare Ru(0001), by H₂O [water]", "notation": "A star marks what is bound to the surface. Where an atom or a bond is called the face's, it may be the layer's.", "scope": "Only a few sorts of loss were searched, and “the by-product” is whatever leaves the layer. The co-reactant has to react within the layer. Any that splits elsewhere on the metal and diffuses in is left out. No other isomer of what leaves was searched.", "series": [{"series": "Selective deposition: a molecule's loss from a layer of SiMe₂(NMe₂)₂ [bis(dimethylamino)dimethylsilane] on each surface, by H₂O [water]", "what_changes": "the surface"}, {"series": "Selective deposition: a molecule's loss from a layer of each inhibitor on bare Ru(0001), by H₂O [water]", "what_changes": "the inhibitor"}, {"series": "Selective deposition: a molecule's loss from a layer of SiMe₂(NMe₂)₂ [bis(dimethylamino)dimethylsilane] on bare Ru(0001), by each co-reactant", "what_changes": "the co-reactant"}], "method": {"slab": "The slab was cut from the bulk crystal, with 4 atomic layers. The lowest 2 are held at the bulk's places. Its pattern was then repeated in a wider cell. It carries a layer of SiC₆H₁₇N₂ from SiMe₂(NMe₂)₂, held by C–Ru and N–Ru bonds (SiMe₂(NMe₂)₂ → SiC₆H₁₇N₂* + ½ H₂), with 3 in the cell, or 1.9 per nm². Learned potentials proposed that packing, and it's full by our own criterion. For each sort of loss up to three molecules were tried, from the half that the potential finds better held (or the nearest pairs, for a disulfide), and the easiest is given. A weaker one may go sooner, and the last ones later. For this record DFT relaxed all but the 50 held atoms of the slab's 178 (Ru₁₀₀Si₃C₁₈H₅₁N₆), in a periodic cell of 13.49 by 13.49 Å at 120° (1.57 nm²) that is 27.5 Å high.", "dft": "Plane-wave PAW DFT, with a cutoff of 540 eV (around which the plane waves fade out), a 2×2 mesh of k-points shifted from Γ by 0.5 and 0.5 of a step, Gaussian smearing of 0.2 eV and a dipole correction. Each gas is one molecule in a box, at the same cutoff. Structures were converged on r²SCAN+rVV10's own forces, to 0.03 eV/Å unless a doubt says otherwise, by our optimiser, in which a learned potential only chooses the next point. Each energy is then a single point with a search for lower electronic states, magnetic ones included. The values in optB88-vdW, rev-vdW-DF2 and RPBE are such single points on r²SCAN+rVV10's structures, and not those methods' own minima or saddles. RPBE has no dispersion term, so can put a state that dispersion binds, as it does a large adsorbed molecule, far too high.", "search_for_poses": "The bound state is the lowest unreacted one that the searches for reactions met, so only places near the reacting sites were tried.", "search_for_reactions": "The sorts of reaction were chosen by rule, from the molecule's groups and the face's sites. Each was searched with the potential PET-MAD (PET-MAD-S 1.6, learned from r²SCAN without spin), with D3(BJ) added, from many docked starts at a few sites of each kind, by climbing from half-made bonds and by driving them. DFT followed the likeliest paths of the likeliest sorts, going by their tops and by how firmly their products are held. A product is its own path's, and a lower one may lie at another site. A saddle has a negative curvature in DFT, and was followed down on both sides. No barrier was searched for between the gas, the bound state and a path's own start. A lower path, or another reaction altogether, may exist.", "warnings": "The optimiser's points go through the program's interface for dynamics, which can warn of a trajectory's energy whenever the search jumps to an unrelated structure. A real change of electronic state at a given structure shows against its single point, and is then listed as a doubt.", "states": "All of these are r²SCAN+rVV10's, unless a key names another method. An atom's number is its place in the cell, and a bonded neighbour is any atom within about 1.3 times the sum of the covalent radii, which at a saddle can be a mere contact. Energies count from the surface before the step, with any arriving gas far away. An imaginary wavenumber is from DFT's curvature along a direction that the optimiser's model gave, so its size is a lower limit. Where a molecule has no bound empty level, its LUMO is a state of its box. A d band's centre is taken from 10 eV below the Fermi level to 5 eV above. The dipole is the whole cell's, and is positive where its positive end is on top. Lists of vibrations hold the other atoms still, and so can give a smaller imaginary one. Positions are those of the molecule and the atoms that hold it, with the vacuum along +z."}, "known_errors": ["This method's transition states missed our check against measurements: r²SCAN+rVV10 put 18 of 19, mostly of small molecules on silicon and metals, lower against the gas than experiments do, and was off by 0.38 eV on average (76% of their mean size, or 3.7 decades in a rate at 250 °C), and rev-vdW-DF2 by 0.30 eV (59%). A second check judged r²SCAN+rVV10's mean errors by pass marks that we fixed beforehand. Its measurements are mostly of small molecules, and its desorptions mostly of weakly bound ones, near 200 K. The 55 free-energy barriers to desorption from metals were 22% off, mostly too high, which passes, but is no better than guessing one value for all (rev-vdW-DF2 was 30% off, mostly too low, and misses). Without Au and Ag r²SCAN+rVV10's error is 32%, which would miss. The 31 on bare oxides and graphite were 18% off, which passes (rev-vdW-DF2 was 29% off, and misses). The 20 prefactors of desorption were 1.5 decades off, mostly too high, which only just passes, but is no better than guessing one value for all. The 16 free-energy barriers to a first reaction on metals were 26% off, mostly too low, which misses (rev-vdW-DF2 was 26% off, mostly too low, and misses). The 14 free-energy barriers to a layer's decomposition on metals were 51% off, mostly too high, which misses, and is no better than guessing one value for all (rev-vdW-DF2 was 50% off, and misses). The worst was four times too high, in a perfect layer that left its fragments no free site, and 3 more layers gave no value. The 10 chances that a precursor reacts at a collision were 4.2 decades off, too high in 8, which misses, and is no better than guessing one value for all (rev-vdW-DF2 was 4.0 decades off, too high in 8, and misses). About half of those references are our estimates from the dose that saturates a face, whereas the calculation is for its best site. The 12 chances that H₂ or CH₄ reacts at a collision with a metal were 1.6 decades off, too high in 12, which passes (rev-vdW-DF2 was 1.0 decades off, too high in 10, and passes). The 43 full layers' densities were 27% off, which misses. On metals the outcome was right for 42 of 43 molecules that react on heating, and 18 of 27 that leave whole, which misses. Another 5 of its slowest cases hadn't ended. No rate was checked for a precursor of Mo, Ru or Hf, on a native oxide, or for any precursor on a layer.", "Outside the rates, energies are electronic ones, extrapolated to no smearing, with no zero-point, thermal or entropy terms and no spin–orbit coupling. They hold for this slab and coverage, and the slab's size wasn't varied for this case.", "The layer is one small, perfect patch, and its neighbours' rearranging adds noise to every energy. A molecule beside a gap, a step or an earlier loss may go much sooner. One that has made further bonds to the face or to its neighbours, which this layer leaves out, may go much later.", "These are calculated steps on ideal slabs, and no forecast of whether or where a film grows, even where the methods agree. A rule that we built on such steps called 22 of 50 published cases of selective deposition rightly (44%), where always saying “no selectivity” gets 25."], "doubts": ["Some of these results are doubtful; see the notes after them."], "binding": {"reference": "The binding counts from another form of the surface, 0.04 eV below the prepared one in r²SCAN+rVV10, which was met in this search, so that the surface's own rearrangement isn't taken for binding. “The surface alone” below is that form, whose levels and dipole can differ from the prepared one's.", "value": {"quantity": "adsorption energy, which is negative where it binds. With its sign turned it's the barrier to desorption, if none lies in the way of adsorption", "eV": {"r²SCAN+rVV10": -0.46, "optB88-vdW": -0.38, "rev-vdW-DF2": -0.33, "RPBE": 0.24}, "agreement": "The slab's 3 methods with dispersion agree on the sign, and span 0.13 eV, or 28% of r²SCAN+rVV10's value. RPBE, without dispersion, has the opposite sign to r²SCAN+rVV10."}, "held_by": "no bond or hydrogen bond, going by distances", "shortest_distances_Å": {"its H to the face's Ru": 2.65}, "states": {"the surface alone": {"bonded_neighbours_Å": {"Ru93": "9 Ru at 2.55 to 2.70", "Ru97": "9 Ru at 2.54 to 2.74"}, "bader_charges_e": {"Ru93": -0.05, "Ru97": -0.07}, "work_function_eV": 2.92, "d_band_centres_from_the_fermi_level_eV": {"Ru93": -1.7, "Ru97": -1.73}, "dipole_e_Å": 1.94}, "the free molecule": {"bonded_neighbours_Å": {"O179": "H180 0.96, H181 0.96", "H180": "O179 0.96"}, "bader_charges_e": {"O179": -1.13, "H180": 0.57}, "homo_lumo_gap_eV": {"r²SCAN+rVV10": 7.22}}, "the bound molecule": {"bonded_neighbours_Å": {"Ru93": "9 Ru at 2.55 to 2.71", "Ru97": "9 Ru at 2.53 to 2.73", "O179": "H181 0.96, H180 0.98", "H180": "O179 0.98"}, "bader_charges_e": {"Ru93": -0.08, "Ru97": -0.09, "O179": -1.18, "H180": 0.54, "sum over the atoms from the gas": -0.08}, "work_function_eV": 3.07, "dipole_e_Å": 1.81}}, "vibrations": {"method": "r²SCAN+rVV10, harmonic, with imaginary wavenumbers written as negative", "moving_atoms": "H2O", "zero_point_energy_less_the_reactants_eV": 0.05, "wavenumbers_per_cm": [3798, 3399, 1607, 529, 308, 243, 128, 115, 70]}, "positions_Å": "Ru93 2.68 7.80 12.29; Ru97 4.02 10.08 12.28; O179 3.28 8.54 15.64; H180 3.39 8.71 14.68; H181 2.40 8.17 15.69"}, "reactions": [{"sort": "the group's replacement by the co-reactant", "equation": "C₆H₁₇N₂Si* + H₂O → SiMe₂(NMe₂)₂ + OH*", "reacting_bonds": {"where_the_path's_search_began": "at a Ru atom bonded to one C and nine Ru, for the first molecule that was tried", "bonds_to_form": ["H180–C106"], "bonds_to_break": ["O179–H180"], "pairs_that_the_search_drew_together": ["O179–Ru88"], "bonds_free_to_break_or_stay": ["C106–Ru88", "N110–Ru83", "N119–Ru87"]}, "outcome": "One saddle was found on the path.", "reference": "Its energies count from another form of the surface, 0.04 eV below the prepared one in r²SCAN+rVV10.", "values": [{"quantity": "barrier, from the bound molecule to the highest saddle", "eV": {"r²SCAN+rVV10": 0.84, "optB88-vdW": 0.87, "rev-vdW-DF2": 0.84, "RPBE": 0.91}, "agreement": "The slab's 3 methods with dispersion span 0.03 eV, or 4% of r²SCAN+rVV10's value."}, {"quantity": "energy of the highest saddle, from the reactants apart", "eV": {"r²SCAN+rVV10": 0.38, "optB88-vdW": 0.49, "rev-vdW-DF2": 0.51, "RPBE": 1.15}, "agreement": "The slab's 3 methods with dispersion agree on the sign, and span 0.13 eV, or 34% of r²SCAN+rVV10's value. RPBE, without dispersion, has the same sign as r²SCAN+rVV10."}, {"quantity": "reaction energy with all the products on the surface, from the reactants apart", "eV": {"r²SCAN+rVV10": -0.2, "optB88-vdW": -0.25, "rev-vdW-DF2": -0.09, "RPBE": 0.37}, "agreement": "The slab's 3 methods with dispersion agree on the sign, and span 0.16 eV, or 80% of r²SCAN+rVV10's value. RPBE, without dispersion, has the opposite sign to r²SCAN+rVV10."}, {"quantity": "reaction energy with the by-product in the gas, from the reactants apart", "eV": {"r²SCAN+rVV10": 0.78, "optB88-vdW": 0.63, "rev-vdW-DF2": 0.56, "RPBE": -1.75}, "agreement": "The slab's 3 methods with dispersion agree on the sign, and span 0.22 eV, or 28% of r²SCAN+rVV10's value. RPBE, without dispersion, has the opposite sign to r²SCAN+rVV10."}, {"quantity": "desorption energy of the by-product, which includes the surface's relaxation afterwards, with no barrier searched for", "eV": {"r²SCAN+rVV10": 0.98, "optB88-vdW": 0.88, "rev-vdW-DF2": 0.65, "RPBE": -2.12}, "agreement": "The slab's 3 methods with dispersion agree on the sign, and span 0.33 eV, or 34% of r²SCAN+rVV10's value. RPBE, without dispersion, has the opposite sign to r²SCAN+rVV10."}], "states": [{"state": "the path's start", "is": "a minimum", "energy_eV": -0.46, "lengths_Å": {"H180–C106": 3.41, "O179–H180": 0.98, "O179–Ru88": 4.58, "C106–Ru88": 2.16, "N110–Ru83": 2.29, "N119–Ru87": 2.31}, "bonded_neighbours_Å": {"Ru83": "N110 2.29, 9 Ru at 2.62 to 2.78", "Ru87": "N119 2.31, 9 Ru at 2.61 to 2.78", "Ru88": "C106 2.16, 9 Ru at 2.60 to 2.76", "C106": "H108 1.09, H107 1.09, Si101 1.81, Ru88 2.16", "N110": "C109 1.46, C111 1.48, Si101 1.80, Ru83 2.29", "N119": "C118 1.48, C120 1.48, Si101 1.80, Ru87 2.31", "O179": "H181 0.96, H180 0.98", "H180": "O179 0.98"}, "bader_charges_e": {"Ru83": 0.09, "Ru87": 0.08, "Ru88": 0.12, "C106": -1.09, "N110": -1.42, "N119": -1.41, "O179": -1.18, "H180": 0.54, "sum over the atoms from the gas": -0.08}, "work_function_eV": 3.07, "dipole_e_Å": 1.81}, {"state": "the saddle", "is": "a saddle", "energy_eV": 0.38, "lengths_Å": {"H180–C106": 1.39, "O179–H180": 1.23, "O179–Ru88": 3.31, "C106–Ru88": 2.42, "N110–Ru83": 2.32, "N119–Ru87": 2.34}, "angles_deg": {"O179–H180–C106": 166, "Ru88–C106–H180": 79}, "imaginary_wavenumber_per_cm": 1229, "bonded_neighbours_Å": {"Ru83": "N110 2.32, 9 Ru at 2.63 to 2.77", "Ru87": "N119 2.34, 9 Ru at 2.62 to 2.77", "Ru88": "C106 2.42, 9 Ru at 2.59 to 2.77", "C106": "H107 1.10, H108 1.13, H180 1.39, Si101 1.81, Ru88 2.42", "N110": "C109 1.47, C111 1.48, Si101 1.80, Ru83 2.32", "N119": "C120 1.48, C118 1.48, Si101 1.80, Ru87 2.34", "O179": "H181 0.97, H180 1.23, Ru93 2.14", "H180": "O179 1.23, C106 1.39"}, "bader_charges_e": {"Ru83": 0.09, "Ru87": 0.07, "Ru88": 0.07, "C106": -1.24, "N110": -1.42, "N119": -1.41, "O179": -1.15, "H180": 0.47}, "work_function_eV": 2.94, "dipole_e_Å": 1.92, "other_bonds_since_the_reactants": "Ru93–O179 formed"}, {"state": "the path's end", "is": "a minimum", "energy_eV": -0.2, "lengths_Å": {"H180–C106": 1.09, "O179–H180": 2.4, "O179–Ru88": 3.44, "C106–Ru88": 3.23, "N110–Ru83": 2.36, "N119–Ru87": 2.37}, "bonded_neighbours_Å": {"Ru83": "N110 2.36, 9 Ru at 2.64 to 2.74", "Ru87": "N119 2.37, 9 Ru at 2.64 to 2.74", "Ru88": "9 Ru at 2.54 to 2.77", "C106": "H180 1.09, H107 1.09, H108 1.10, Si101 1.85", "N110": "C109 1.47, C111 1.48, Si101 1.79, Ru83 2.36", "N119": "C118 1.48, C120 1.48, Si101 1.79, Ru87 2.37", "O179": "H181 0.97, Ru93 2.02", "H180": "C106 1.09"}, "bader_charges_e": {"Ru83": 0.07, "Ru87": 0.07, "Ru88": -0.04, "C106": -0.83, "N110": -1.43, "N119": -1.42, "O179": -1.1, "H180": 0.07}, "work_function_eV": 2.93, "dipole_e_Å": 1.93, "other_bonds_since_the_reactants": "Ru93–O179 formed"}, {"state": "the surface after the step", "is": "a minimum", "lengths_Å": {"O179–Ru88": 3.0}, "bonded_neighbours_Å": {"Ru83": "9 Ru at 2.58 to 2.71", "Ru87": "9 Ru at 2.57 to 2.71", "Ru88": "9 Ru at 2.54 to 2.73", "O179": "H181 0.97, Ru93 2.15, Ru89 2.18"}, "bader_charges_e": {"Ru83": -0.08, "Ru87": -0.08, "Ru88": -0.07, "O179": -1.11}, "work_function_eV": 3.47, "dipole_e_Å": 1.47, "other_bonds_since_the_reactants": "Ru89–O179 and Ru93–O179 formed"}, {"state": "the leaving gas", "is": "a molecule of SiC₆H₁₈N₂", "lengths_Å": {"H180–C106": 1.09}, "bonded_neighbours_Å": {"C106": "H180 1.09, H108 1.09, H107 1.09, Si101 1.87", "N110": "C111 1.45, C109 1.45, Si101 1.72", "N119": "C118 1.45, C120 1.45, Si101 1.72", "H180": "C106 1.09"}, "bader_charges_e": {"C106": -0.73, "N110": -1.53, "N119": -1.53, "H180": -0.01}, "homo_lumo_gap_eV": {"r²SCAN+rVV10": 4.7}}], "vibrations_at_its_top": {"method": "r²SCAN+rVV10, harmonic, with imaginary wavenumbers written as negative", "moving_atoms": "C6H19N2OSi", "zero_point_energy_less_the_reactants_eV": -0.08, "wavenumbers_per_cm": [3734, 3194, 3169, 3101, 3092, 3020, 3017, 3016, 3011, 3003, 3001, 2973, 2968, 2958, 2947, 2907, 2901, 2595, 1507, 1499, 1481, 1475, 1470, 1467, 1459, 1450, 1449, 1439, 1436, 1423, 1416, 1390, 1385, 1375, 1311, 1268, 1228, 1225, 1162, 1160, 1126, 1108, 1101, 1095, 1028, 1015, 929, 928, 918, 843, 803, 756, 735, 691, 670, 656, 607, 566, 500, 482, 461, 447, 431, 404, 384, 352, 341, 301, 295, 287, 276, 266, 262, 245, 233, 206, 186, 179, 163, 150, 146, 139, 119, 99, 84, 73, -1233]}, "positions_Å": {"the saddle": "Ru83 5.41 3.08 12.40; Ru87 6.77 5.49 12.40; Ru88 4.01 5.45 12.35; Ru93 2.69 7.80 12.33; Si101 5.43 4.71 15.30; C102 5.57 4.65 17.18; H103 4.72 4.11 17.60; H104 6.48 4.18 17.55; H105 5.53 5.66 17.59; C106 3.81 5.29 14.76; H107 3.07 5.30 15.57; H108 3.40 4.49 14.09; C109 7.04 2.53 15.00; N110 5.70 3.03 14.70; C111 4.75 2.10 15.35; H112 7.12 1.48 14.69; H113 7.79 3.10 14.45; H114 7.27 2.59 16.08; H115 4.88 1.10 14.92; H116 3.73 2.41 15.18; H117 4.95 2.04 16.43; C118 8.06 5.63 15.38; N119 6.74 5.79 14.72; C120 6.34 7.18 15.04; H121 7.99 5.89 16.45; H122 8.78 6.30 14.90; H123 8.44 4.62 15.29; H124 5.41 7.45 14.51; H125 7.13 7.87 14.72; H126 6.17 7.32 16.12; O179 2.81 7.68 14.47; H180 3.41 6.61 14.53; H181 3.41 8.40 14.71", "the surface after the step": "Ru83 5.39 3.10 12.31; Ru87 6.75 5.45 12.30; Ru88 4.10 5.42 12.27; Ru89 1.42 5.50 12.31; Ru93 2.69 7.76 12.36; O179 2.02 6.65 14.06; H181 2.81 6.27 14.48"}}], "rates": {"about": "Rates are by transition-state theory, from each named method's energies on r²SCAN+rVV10's structures, with a value for each temperature. The spread is the range of the methods' logarithms. rev-vdW-DF2 and optB88-vdW are close kin, so their agreement shows little. Gases are ideal, with their translation, rigid rotation, symmetry number and spin. Calculated vibrations are r²SCAN+rVV10's harmonic ones, of the whole molecule and of the surface's light atoms that it engages. A small imaginary one counts as real, and any under 50 cm⁻¹ is raised to that. Every site is taken to cover 0.2 nm², to match the calculated one, to ignore its neighbours and to trap each molecule that strikes it while it's empty. Desorption follows from that by detailed balance. “At once” marks a constant over kT/h, about 10¹³ s⁻¹, where this theory fails and no spread is given. A reaction's rate is how fast an unreacted site is converted for good, if that were its only reaction. A layer's group that leaves as a molecule counts as lost only once it's in the gas. The rate includes the wait for a molecule, so it can't exceed the collisions, and methods that all reach that limit may still differ on the barrier. Tunnelling, other conformers and a weakly bound molecule's free gliding are left out, so the spread isn't the whole error. These are single steps on an ideal face, and not rates of growth.", "celsius": [150, 250, 350, 450], "gas_pressure_Pa": 10, "log10_collisions_with_a_site_per_second": [4.8, 4.7, 4.7, 4.7], "the_whole_molecule": {"vibrations": "calculated", "entropy_of_adsorption_J_per_mol_K_at_250_C_and_1_bar": -123, "desorption": {"log10_prefactor_per_second_at_250_C": 14.9, "arrhenius_activation_energy_eV_at_250_C": {"r²SCAN+rVV10": 0.37, "rev-vdW-DF2": 0.24, "optB88-vdW": 0.29}, "log10_rate_constant_per_second": {"r²SCAN+rVV10": [10.5, 11.4, 11.9, 12.3], "rev-vdW-DF2": [12.1, 12.6, 13.0, "at once"], "optB88-vdW": [11.5, 12.2, 12.6, 12.9], "spread": [1.6, 1.2, 1.1, null]}}, "log10_share_of_sites_taken_if_it_did_not_react": {"r²SCAN+rVV10": [-5.7, -6.6, -7.2, -7.6], "rev-vdW-DF2": [-7.3, -7.9, -8.3, -8.6], "optB88-vdW": [-6.7, -7.4, -7.9, -8.2], "spread": [1.6, 1.3, 1.1, 1.0]}}, "reactions": [{"equation": "C₆H₁₇N₂Si* + H₂O → SiMe₂(NMe₂)₂ + OH*", "vibrations": "calculated", "over_its_transition_state_from_the_bound_molecule": {"log10_prefactor_per_second_at_250_C": 11.5, "arrhenius_activation_energy_eV_at_250_C": {"r²SCAN+rVV10": 0.69, "rev-vdW-DF2": 0.69, "optB88-vdW": 0.72}, "log10_rate_constant_per_second": {"r²SCAN+rVV10": [3.3, 4.9, 6.0, 6.7], "rev-vdW-DF2": [3.3, 4.9, 6.0, 6.7], "optB88-vdW": [3.0, 4.6, 5.8, 6.6], "spread": [0.3, 0.3, 0.2, 0.1]}}, "log10_reverse_rate_constant_per_second": {"r²SCAN+rVV10": [6.0, 7.0, 7.7, 8.2], "rev-vdW-DF2": [5.7, 6.8, 7.5, 8.0], "optB88-vdW": [4.1, 5.4, 6.4, 7.1], "spread": [1.9, 1.6, 1.3, 1.1]}, "desorption_of_its_by_product": {"log10_prefactor_per_second_at_250_C": 19.9, "arrhenius_activation_energy_eV_at_250_C": {"r²SCAN+rVV10": 0.92, "optB88-vdW": 0.83}, "log10_rate_constant_per_second": {"r²SCAN+rVV10": [8.9, 11.0, 12.4, "at once"], "rev-vdW-DF2": [12.8, "at once", "at once", "at once"], "optB88-vdW": [10.0, 11.9, "at once", "at once"], "spread": [3.9, null, null, null]}}, "log10_chance_that_a_colliding_molecule_reacts_before_it_leaves": {"r²SCAN+rVV10": [-7.2, -6.5, -6.0, -5.6], "rev-vdW-DF2": [-8.7, -7.7, -7.0, -6.5], "optB88-vdW": [-8.5, -7.5, -6.8, -6.3], "spread": [1.5, 1.2, 1.0, 0.9]}, "log10_rate_per_site_per_second": {"r²SCAN+rVV10": [-2.4, -1.7, -1.3, -0.9], "rev-vdW-DF2": [-4.0, -3.0, -2.3, -1.8], "optB88-vdW": [-3.7, -2.8, -2.1, -1.7], "spread": [1.6, 1.3, 1.0, 0.9]}}]}, "notes_on_the_results": {"doubts": ["The layer is crowded, in that its weakest molecule gains 1.4 eV less than a lone one in r²SCAN+rVV10. Any one molecule's loss can relieve that, so a fast loss may only thin the layer."]}, "run_times": ["r²SCAN+rVV10 relaxation, with the learned potential PET-MAD choosing the steps, 7 runs (154 to 181 atoms): 222 to 837 s each on 16 vCPUs (AMD EPYC, Intel Xeon).", "r²SCAN+rVV10 single point, with a search for lower electronic states, 10 runs (154 to 181 atoms): 2,137 to 3,185 s each on 16 vCPUs (AMD EPYC, Intel Xeon).", "r²SCAN+rVV10 relaxation of a molecule in the DFT code, with the learned potential PET-MAD choosing the steps, 2 runs (3 to 27 atoms): 14 to 69 s each on 8 vCPUs (AMD EPYC).", "r²SCAN+rVV10 single point of a molecule in the DFT code, with a search for lower electronic states, 2 runs (3 to 27 atoms): 15 to 56 s each on 8 vCPUs (AMD EPYC).", "search for the step's paths with the learned potential PET-MAD and D3(BJ) (181 atoms): 7,359 s on 32 vCPUs (AMD EPYC).", "r²SCAN+rVV10 search for saddles and their ends in the DFT code, with the learned potential PET-MAD choosing the steps (181 atoms): 6,999 s on 16 vCPUs (Intel Xeon).", "anneals by molecular dynamics, and relaxations with a learned potential, and not DFT (154 atoms): 61 s on one shared H100.", "rev-vdW-DF2 single point of a molecule in the DFT code, with a search for lower electronic states, 2 runs (3 to 27 atoms): 9 to 54 s each on 8 vCPUs (AMD EPYC).", "optB88-vdW single point of a molecule in the DFT code, with a search for lower electronic states, 2 runs (3 to 27 atoms): 16 to 45 s each on 8 vCPUs (AMD EPYC).", "RPBE single point of a molecule in the DFT code, with a search for lower electronic states, 2 runs (3 to 27 atoms): 6 to 27 s each on 8 vCPUs (AMD EPYC).", "rev-vdW-DF2 single point, with a search for lower electronic states (178 atoms): 1,132 s on 16 vCPUs (AMD EPYC).", "optB88-vdW single point, with a search for lower electronic states (178 atoms): 1,111 s on 16 vCPUs (AMD EPYC).", "RPBE single point, with a search for lower electronic states (178 atoms): 1,059 s on 16 vCPUs (AMD EPYC).", "rev-vdW-DF2 single points on 4 structures in the DFT code, with a search for lower electronic states (181 atoms): 5,410 s on 16 vCPUs (AMD EPYC).", "optB88-vdW single points on 4 structures in the DFT code, with a search for lower electronic states (181 atoms): 4,092 s on 16 vCPUs (Intel Xeon).", "RPBE single points on 4 structures in the DFT code, with a search for lower electronic states (181 atoms): 4,343 s on 16 vCPUs (AMD EPYC).", "r²SCAN+rVV10 force constants by finite differences in the DFT code, 10 runs (154 to 181 atoms): 1,109 to 7,798 s each on 16 vCPUs (AMD EPYC).", "r²SCAN+rVV10 force constants by finite differences in the DFT code, 2 runs (3 to 27 atoms): 57 to 2,420 s each on 8 vCPUs (AMD EPYC, Intel Xeon)."]}